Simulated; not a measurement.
{"formula": "CaSbO3", "space_group": "R3", "property": "surface energy and band edges", "of": {"face": "(0 1 -1 2)", "terminations": ["O, with O at 0.31 Å and Ca at 0.43 Å beneath it as cut", "O, with O at 0.10 Å and Ca at 0.24 Å beneath it as cut"]}, "method": {"name": "r²SCAN on a slab", "program": "dft"}, "notes": ["The cut breaks 5.9 Ca–O (2.22 to 2.43 Å) and 5.9 Sb–O (2.02 to 2.35 Å) bonds per nm², for the two new faces together.", "The slab's two sides differ, so its energy and stress are their means, and any pair of numbers is in the order of the terminations.", "The slab is bare and stoichiometric. A learned potential (PET-OMat) chose its cut.", "The values leave out spin–orbit coupling.", "The remaining notes are on the crystal's structure and ground state.", "The gap in r²SCAN is typically 20 to 30% too narrow, by our tests."], "caution": "Some of these results are doubtful; see the notes after them.", "values": {"mean_surface_energy_J_per_m2": null, "ionisation_energy_eV": null, "electron_affinity_eV": null}, "structure": {"cell": {"a": 5.702, "c": 14.846}, "sites": [["Ca", "3a", 0, 0, 0], ["Ca", "3a", 0, 0, 0.2727], ["Sb", "3a", 0, 0, 0.4851], ["Sb", "3a", 0, 0, 0.784], ["O", "9b", 0.0703, 0.7327, 0.5519], ["O", "9b", 0.0801, 0.3774, 0.069]], "relaxed_in": "r²SCAN", "starting_structure": "a calculated one from the Open Quantum Materials Database", "slab": {"atoms": 50, "thickness_A": 20.6, "surface_cell": {"a": 5.7, "b": 5.94, "gamma": 90.0}}}, "ground_state": {"method": "r²SCAN", "program": "dft", "energy_above_hull_meV_per_atom": 136, "magnetic_order": "none"}, "notes_on_the_results": {"notes": ["As cut, the slab has an electric field inside, from a polar cut or from charge that passes between its sides, and it wasn't relaxed. Another termination of this face needn't have one. Such a field tilts a slab's levels, and makes its energy depend on its thickness. So its figures are unreliable, and none is given as a value."], "on_the_method": {"known_error": "None applies, since it gives no value."}}, "run_times": {"this_property": ["The learned potential PET-OMat, first guess at the structure, which DFT may not use (10 atoms): 18 s on 4 vCPUs (Intel Xeon).", "The learned potential PET-OMat, screening and relaxations of candidate slabs, 5 runs (at most 128 atoms): from 68 s (1 face) to 8.5 min (13 faces) on 16 vCPUs, summing to 17 min.", "r²SCAN single point, 21 runs: from 14 s (20 atoms, 72 k-points) to 16 min (120 atoms, 40 k-points, cell with vacuum) on 16 vCPUs, summing to 49 min.", "r²SCAN single point, 6 runs: from 10 s (10 atoms, 80 k-points) to 26 s (30 atoms, 16 k-points, cell with vacuum) on 4 vCPUs (Intel Xeon), summing to 89 s.", "r²SCAN relaxation in a fixed cell, 3 runs (cell with vacuum): from 16 s (30 atoms, 9 k-points, 6 steps) to 43 s (50 atoms, 49 k-points, 10 steps) on 16 vCPUs, summing to 92 s.", "HSE06 single point with band energies (10 atoms, 4×4×4 k-mesh, bands at 1 k-point): 16 s on 16 vCPUs (AMD EPYC).", "r²SCAN single point with band energies (10 atoms, 4×4×4 k-mesh, bands at 1 k-point): 6 s on 4 vCPUs (Intel Xeon).", "HSE06 single point (30 atoms, 16 k-points, cell with vacuum): 80 s on 16 vCPUs (Intel Xeon).", "Together these used 19 vCPU-hours.", "These runs were for 6 cuts of its faces together."]}}